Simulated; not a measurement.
{"formula": "UNpO4", "space_group": "R-3m", "property": "refractive index and optical absorption", "method": {"name": "r²SCAN+U by independent particles, moved to HSE06's gap, without excitons, local fields, phonons or spin–orbit coupling", "program": "dft", "known_error": "We have no test on magnets, and in our tests on 54 other crystals with direct gaps over 1.2 eV, it missed the refractive index measured below the gap by 3% on average."}, "notes": ["Spin–orbit coupling, which is left out, splits a partly filled f shell, and may change the gap and this spectrum markedly.", "The onsets share the error of HSE06's gap. In our tests on four magnetic dioxides of actinides, HSE06 missed the measured gap by 0.3 eV on average.", "Coordinates of k are in the reciprocal axes of the conventional cell.", "The remaining notes are on the crystal's structure and ground state.", "A partly filled 5f shell has several states in r²SCAN, and a calculation can end in one that is up to 0.1 eV per atom above the lowest, with another gap and another ranking of the magnetic orders.", "The ground state's moments on uranium and neptunium are the spins alone, without the orbital moments that spin–orbit coupling brings. The real moments on uranium and neptunium, and their order, may be quite different, or they may vanish.", "An order of f orbitals can distort a crystal far more here than it really does.", "r²SCAN puts the filled 5f levels of neptunium too high and the empty ones too low, so the real gap may be much wider than r²SCAN's, as it was by 1.5 to 2 eV in our tests of three dioxides.", "r²SCAN+U can choose the wrong magnetic order, or give one to a crystal that really has none."], "caution": "Some of these results are doubtful; see the notes after them.", "values": {"refractive_index_at_long_wavelengths": 2.41, "electronic_permittivity": 5.81, "refractive_index_at_589_nm": 3.09, "refractive_index_at_589_nm_by_polarisation": {"across c": 2.96, "along c": 3.35}, "birefringence_at_long_wavelengths": 0.099, "birefringence_at_589_nm": 0.815, "abbe_number": null, "onset_of_direct_absorption_at_1_per_μm_eV": 1.89, "onset_above_band_gap_eV": 0.0, "onset_of_direct_absorption_at_10_per_μm_eV": 2.09, "direct_absorption_at_589_nm_per_μm": 12, "efficiency_of_an_ideal_solar_cell_0.5_μm_thick_by_direct_absorption_percent": 25.2}, "structure": {"cell": {"a": 3.844, "c": 19.013}, "sites": [["U", "3a", 0, 0, 0], ["Np", "3b", 0, 0, 0.5], ["O", "6c", 0, 0, 0.1254], ["O", "6c", 0, 0, 0.3752]], "relaxed_in": "r²SCAN+U (U = 1 eV on uranium)", "starting_structure": "a calculated one from the Alexandria database"}, "ground_state": {"method": "r²SCAN+U", "program": "dft", "energy_above_hull_meV_per_atom": 7, "magnetic_order": "ferromagnetic"}, "notes_on_the_results": {"notes": ["Every transition is moved up by 1.14 eV, which makes the least direct gap 1.89 eV, as in HSE06. That is also its band gap.", "The transition across r²SCAN+U's least direct gap, at the zone-boundary point k = (0.5, 0, 0.5), is weak: its Kane energy 2|p|²/m is 0.07 eV, as a mean over polarisations (0.06 across c and 0.09 along c). No transition at that point up to 3.0 eV higher has a mean Kane energy of 1 eV.", "The polarisations' onsets lie close together: their spread, from where one reaches 1 per μm to where all do, is 0.05 eV.", "Up to 9 eV, the mean ε₂, smoothed by 0.1 eV, has peaks of 3.9 at 2.5 eV and 4.3 at 6.9 eV.", "Light of 589 nm lies above the direct gap, so the index there is the real part of a complex one, which we haven't tested and which can change fast with the wavelength. The mean index doesn't rise from 656 nm to 486, where it is 2.99 and 2.30, so it has no Abbe number.", "Sunlight (AM1.5G) offers 17.2 mA/cm² above the band gap of 1.89 eV, of which a film 500 nm thick on a mirror, with no reflection at its front, absorbs 17.2. With only the radiative loss of a perfect absorber with that gap, a film's efficiency would be 25.2%. That is as uncertain as the absorption near the edge.", "The shift exceeds the gap that it corrects, so the strength of the absorption near the edge is uncertain. Where that absorption is strong, the index is uncertain too, even at long wavelengths. In a magnet one shift for all transitions is crude, and those within an ion's own shell, which colour many such crystals, are missing. Its magnetic order, with its orbitals, has less symmetry than the given structure, and so adds to any difference between polarisations. Domains, or warmth, would average that part out. With uranium and Np, spin–orbit coupling could lower the edge by anything from almost nothing to about 1.2 eV, and no value from this spectrum is corrected for that. If p, d or f levels of uranium and Np form a band edge, spin–orbit coupling mixes them, which can brighten a weak or forbidden transition, though not one that parity forbids. r²SCAN+U misplaces the f levels of uranium and Np, so the transitions from or to them are unreliable.", "The order of its spins splits polarisations that the given structure makes alike, so the spread of the onsets is unsure, and the birefringence may owe something to that order.", "The remaining notes are on the crystal's structure and ground state.", "An order of the f orbitals strains the crystal by up to 1.2% and shifts atoms by up to 0.02 Å, which is averaged out in the structure that is given."]}, "run_times": {"this_property": ["HSE06 single point with band energies, 2 runs (6 atoms, 100 k-points, bands at 5 k-points, spin-polarised): 2.3 to 14 min each on 16 vCPUs.", "PBEsol+U single point, 2 runs (6 atoms, 32 k-points, spin-polarised): 9 to 45 s each on 4 vCPUs (Intel Xeon).", "PBEsol+U search for the lowest filling of the orbitals (6 atoms, 32 k-points, spin-polarised, light settings): 99 s on 4 vCPUs (Intel Xeon).", "r²SCAN+U single point with independent-particle optics, 2 runs (6 atoms, 480 k-points, spin-polarised): 3.1 min (1 k-point for the optics, 33 empty bands) and 43 min (43 empty bands, k·p interpolation between the k-points) on 4 vCPUs (Intel Xeon).", "Together these used 7.7 vCPU-hours."]}}